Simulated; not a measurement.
{"formula": "CuZr2S4", "space_group": "Fd-3m", "property": "phonon spectrum", "method": {"name": "harmonic phonons by finite displacements in r²SCAN", "program": "The DFT code for the forces and phonopy 4.13 for the interpolation, with our own scripts for the force constants and sums", "known_error": "In our tests on crystals that r²SCAN makes metals without moments, the entropy at 298 K was typically 2% from the measured one and at worst 13% too low (13 crystals), the highest optical frequency at Γ, without any longitudinal shift, typically 4% and at worst 14% (14), and the zone's boundary wasn't tested."}, "notes": ["The force constants are from frozen waves at 3 distinct wavevectors, on a superlattice that is at least 14 Å across.", "The electrons are smeared by 0.15 eV, which weakens any anomaly that comes from the Fermi surface.", "The sums over the modes are given whether or not the crystal survives to each temperature, and leave out anharmonicity, thermal expansion and the electrons' part.", "The k-points can move a metal's low modes far: in our tests a denser mesh raised one by half in one metal, and made a large imaginary one real in another.", "An instability that the Fermi surface causes between the calculated wavevectors could be missed, as could a weak one to a uniform strain.", "The Debye temperature is that of a Debye spectrum with the same mean frequency, and can lie far from the usual one, which rests on the sound waves.", "The dispersion's lines are in the reciprocal axes of the conventional cell, and run from Γ up to the wave that doubles the primitive cell. A point with * is interpolated, which is least sure for the lowest branches, and can make a real mode imaginary."], "structure": {"origin_choice": 2, "cell": {"a": 10.405}, "sites": [["Cu", "8a", 0.125, 0.125, 0.125], ["Zr", "16d", 0.5, 0.5, 0.5], ["S", "32e", 0.2514, 0.2514, 0.2514]], "relaxed_in": "r²SCAN", "starting_structure": "a calculated one from the Materials Project"}, "values": {"has_imaginary_modes": false, "highest_frequency_cm-1": 382, "optical_frequencies_at_gamma_cm-1": [91, 91, 91, 111, 111, 111, 123, 123, 123, 126, 126, 183, 187, 187, 187, 227, 227, 227, 232, 232, 234, 234, 234, 238, 238, 238, 265, 265, 287, 287, 287, 339, 339, 339, 362, 362, 362, 374, 376], "frequencies_at_zone_boundary_cm-1": {"L": [58, 58, 79, 79, 85, 106, 106, 106, 108, 109, 109, 117, 131, 148, 148, 171, 171, 180, 223, 223, 228, 231, 231, 239, 239, 241, 241, 242, 254, 259, 259, 266, 288, 288, 339, 339, 342, 348, 348, 352, 364, 382], "X": [69, 69, 78, 78, 79, 79, 102, 102, 102, 102, 136, 136, 141, 141, 161, 161, 162, 162, 223, 223, 230, 230, 244, 244, 244, 244, 246, 246, 253, 253, 254, 254, 288, 288, 337, 337, 349, 349, 350, 350, 366, 366]}, "dispersion_cm-1": {"(ζ, 0, 0)": {"ζ = 0": [0, 0, 0, 91, 91, 91, 111, 111, 111, 123, 123, 123, 126, 126, 183, 187, 187, 187, 227, 227, 227, 232, 232, 234, 234, 234, 238, 238, 238, 265, 265, 287, 287, 287, 339, 339, 339, 362, 362, 362, 374, 376], "ζ = 1/2*": [41, 41, 74, 89, 89, 92, 100, 106, 108, 108, 117, 130, 130, 145, 167, 176, 176, 181, 226, 226, 228, 229, 235, 235, 236, 236, 242, 242, 242, 258, 263, 279, 288, 288, 337, 337, 342, 353, 357, 357, 368, 377], "ζ = 1": [69, 69, 78, 78, 79, 79, 102, 102, 102, 102, 136, 136, 141, 141, 161, 161, 162, 162, 223, 223, 230, 230, 244, 244, 244, 244, 246, 246, 253, 253, 254, 254, 288, 288, 337, 337, 349, 349, 350, 350, 366, 366]}, "(ζ, ζ, 0)": {"ζ = 0": [0, 0, 0, 91, 91, 91, 111, 111, 111, 123, 123, 123, 126, 126, 183, 187, 187, 187, 227, 227, 227, 232, 232, 234, 234, 234, 238, 238, 238, 265, 265, 287, 287, 287, 339, 339, 339, 362, 362, 362, 374, 376], "ζ = 1/2*": [54, 57, 79, 82, 89, 98, 102, 105, 105, 108, 108, 131, 136, 151, 152, 169, 170, 176, 222, 227, 228, 232, 232, 234, 238, 239, 239, 247, 251, 258, 258, 274, 286, 288, 338, 341, 341, 346, 352, 353, 366, 378], "ζ = 1": [69, 69, 78, 78, 79, 79, 102, 102, 102, 102, 136, 136, 141, 141, 161, 161, 162, 162, 223, 223, 230, 230, 244, 244, 244, 244, 246, 246, 253, 253, 254, 254, 288, 288, 337, 337, 349, 349, 350, 350, 366, 366]}, "(ζ, ζ, ζ)": {"ζ = 0": [0, 0, 0, 91, 91, 91, 111, 111, 111, 123, 123, 123, 126, 126, 183, 187, 187, 187, 227, 227, 227, 232, 232, 234, 234, 234, 238, 238, 238, 265, 265, 287, 287, 287, 339, 339, 339, 362, 362, 362, 374, 376], "ζ = 1/4*": [36, 36, 68, 88, 90, 90, 107, 109, 109, 112, 112, 121, 139, 139, 165, 180, 180, 184, 225, 225, 230, 230, 230, 234, 238, 238, 239, 239, 240, 262, 262, 282, 287, 287, 338, 338, 339, 356, 356, 357, 369, 380], "ζ = 1/2": [58, 58, 79, 79, 85, 106, 106, 106, 108, 109, 109, 117, 131, 148, 148, 171, 171, 180, 223, 223, 228, 231, 231, 239, 239, 241, 241, 242, 254, 259, 259, 266, 288, 288, 339, 339, 342, 348, 348, 352, 364, 382]}}, "density_of_states": {"bin_width_cm-1": 20, "percent_of_modes": [0, 1, 2, 5, 8, 10, 5, 5, 6, 1, 0, 17, 13, 3, 5, 0, 4, 10, 5, 0]}, "mean_frequency_cm-1": 210, "mean_frequency_by_element_cm-1": {"Cu": 132, "Zr": 145, "S": 263}, "debye_temperature_of_the_mean_frequency_K": 404, "widest_gap_cm-1": 47, "branch_groups": [{"branches": 18, "range_cm-1": [0, 187], "kinetic_energy_percent": {"Zr": 53, "Cu": 32, "S": 15}}, {"branches": 16, "range_cm-1": [222, 289], "kinetic_energy_percent": {"S": 88, "Zr": 11}}, {"branches": 8, "range_cm-1": [336, 382], "kinetic_energy_percent": {"S": 90}}], "zero_point_energy_meV_per_atom": 39.1, "vibrational_free_energy_meV_per_atom": {"50 K": 39, "100 K": 36, "200 K": 21, "298 K": -5, "600 K": -124, "1000 K": -341}, "vibrational_entropy_J_per_K_mol_atoms": {"50 K": 2.5, "100 K": 8.7, "200 K": 20.4, "298 K": 29.0, "600 K": 45.5, "1000 K": 58.0}, "isochoric_heat_capacity_J_per_K_mol_atoms": {"50 K": 5.3, "100 K": 12.9, "200 K": 20.3, "298 K": 22.6, "600 K": 24.3, "1000 K": 24.7}, "isochoric_specific_heat_at_298_K_J_per_g_K": 0.423, "mean_on_site_force_constant_N_per_m": {"Cu": 75, "Zr": 144, "S": 141}, "rms_displacement_along_one_axis_at_298_K_Å": {"Cu": 0.103, "Zr": 0.091, "S": 0.087}, "rms_displacement_along_one_axis_at_0_K_Å": {"Cu": 0.048, "Zr": 0.04, "S": 0.049}}, "ground_state": {"method": "r²SCAN", "program": "dft", "energy_above_hull_meV_per_atom": 0, "magnetic_order": "none"}, "notes_on_the_results": {"notes": ["The zone's boundary is listed only where a wave doubles the cell. The softest mode there has 56% of its kinetic energy on Zr, 31% on S and 13% on Cu, and moves the atoms mostly across the wavevector."]}, "run_times": {"this_property": ["r²SCAN single point (14 atoms, 8×8×8 k-mesh): 23 s on 4 vCPUs (AMD EPYC).", "r²SCAN single point, 14 runs: from 47 s (14 atoms, 8×8×8 k-mesh) to 1.8 min (28 atoms, 256 k-points) on 16 vCPUs (AMD EPYC), summing to 20 min.", "phonopy, phonon spectrum and thermal properties from given force constants (14 atoms): 1 s on 4 vCPUs (AMD EPYC).", "phonopy, phonon density of states from given force constants (14 atoms): 2 s on 4 vCPUs (AMD EPYC).", "phonopy, phonon dispersion from given force constants (14 atoms): 1 s on 4 vCPUs (AMD EPYC).", "Together these used 5.4 vCPU-hours."]}}